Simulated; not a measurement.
{"fragment": "Ti(cyclo[CCHCHCHCH])(CH3)2Cp", "formula": "TiC12H15", "abbreviations": {"Cp": "cyclopentadienyl, C5H5"}, "face": "TiN(100)", "about": "Part of a network of reactions for the thermal atomic layer deposition of TiN on itself. The slab was cut from the crystal at rev-vdW-DF2's lattice (a = 4.230 Å), and is 6.4 Å thick, with its lowest 50% of atoms held and N and Ti outermost. In rev-vdW-DF2 it had the lowest surface energy of 6 endings with the film's own formula, of 6 low-index faces that aren't polar, each in its smallest cell. In rev-vdW-DF2's tests of this slab with Cl, CO and an adatom, a finer k-mesh than the energies' moved an energy of adsorption by up to 0.03 eV (1.4%), a wider cell (where the site was the same) by 0.010 eV (0.5%), and more held layers by 0.12 eV (6.2%), where the percentages are of those energies' mean size. Its low work function can bring the program's warning of density in the vacuum, but 7.5 Å more vacuum moved the energies of NH₃, NH₂ and Br by under 0.001 eV (0.1% of their binding). Vibrations are taken on a rigid slab, so by the reduced mass the stretch of a bond to one of its N, other than H's, can be a quarter or more too low.", "method": "Plane-wave PAW DFT. rev-vdW-DF2 made the structures and vibrations, from starts that learned potentials proposed, and r²SCAN+rVV10, optB88-vdW and RPBE are single points on those structures. optB88-vdW is close kin to rev-vdW-DF2, so their agreement shows little, and RPBE has no dispersion, so it binds large fragments too weakly. A star marks what is adsorbed. Each fragment is alone in its cell on a clean face, where a film that grows is crowded and rough. Energies are electronic, with no zero-point energy unless they say so. The slab is Ti60N60, with its lowest 60 atoms held, in a cell of 1.34 nm² by 27.5 Å, with a dipole correction. Its k-mesh is 2×2 shifted for structures and 2×2 shifted for energies, which are extrapolated from a Gaussian smearing of 0.2 eV. Each energy had a search for lower electronic states. rev-vdW-DF2's also tested for a magnet, and the other methods have spin only where it found one. Free molecules and solids were relaxed in rev-vdW-DF2 too, in cells and meshes of their own, and each method has one cutoff for them and the slab. Atoms count as bonded within 1.22 times the sum of their covalent radii plus 0.1 Å, and hollows of different stacking aren't told apart. Wavenumbers are with the slab held still, so by the reduced mass the stretch of a bond to one of its atoms is too low, by up to about half where that atom is much the lighter.", "search": "The learned potential PET-MAD relaxed 112 starts, which were made by docking it at random sites. It then tried 96 changes to the lowest. Another learned potential relaxed 144 more starts. DFT relaxed 4 of the proposed structures.", "known_errors": ["Against 9 binding energies of H, O and small molecules on Ru, Rh and Ir, derived from measurements, the mean absolute error was 0.33 eV (29% of the mean size) in rev-vdW-DF2, 0.49 (43%) in r²SCAN+rVV10, 0.33 (29%) in optB88-vdW and 0.29 (25%) in RPBE. In rev-vdW-DF2, all of them were too strong. RPBE's error is mostly that of NH₃ and two alkanes, which it binds too weakly or not at all. In rev-vdW-DF2, 7 differences between them of over 0.2 eV (0.61 on average) were 25% off, and 100% had the right sign. So rev-vdW-DF2 missed our pass mark (0.2 eV and 25%, with differences under 50% off and 85% right in sign). Trends between faces are barely tested. No measured case had a halogen, a precursor or a large ligand, or was on Mo or a compound.", "In all 26 whole reactions that were checked against tabulated enthalpies (of metal halides, carbonyls and RuO₄), all four methods put the way from the gaseous precursor to the film too far uphill, by a mean 1.6 to 1.9 eV a molecule (47% to 57% of the mean size). Their spread doesn't show this error, and how it's shared among the steps is unknown.", "A random 75 early fragments were searched again, about three times as hard and from another seed. In rev-vdW-DF2 that found a state over 0.1 eV lower (3% of a mean formation energy) in 6 of them, by at most 0.8 eV. The larger ones among them had had about 50 to 65 starts on PET-MAD, where later ones have 112."], "first_starts_that_became_something_else_on_PET-MAD": {"Ti(cyclo[CCHCHCHCH])(CH3)(Cp)* + CH3*": 14, "Ti([CH]1[CH][CH][C]([CH]2[CH][CH][CH][CH]2)[CH]1)(CH3)2*": 10, "Ti([C]1[CH][CH][CH][CH]1[CH]1[CH][CH][CH][CH]1)(CH3)2*": 4, "Ti(MeCp)(CH3)(Cp)*": 4, "others": 1}, "formation_energy_eV": {"reaction": "Ti(solid) + 12 CH4(g) → Ti(cyclo[CCHCHCHCH])(CH3)2(Cp)* + 16.5 H2(g)", "rev-vdW-DF2": 10.7, "r²SCAN+rVV10": 11.6, "optB88-vdW": 10.29, "RPBE": 15.02, "range": "4.73 eV, 40% of their mean size (1.31 eV without RPBE)", "signs": "agree"}, "in_rev-vdW-DF2": {"bonded": "Ti to 1 N and 4 Ti; C to 1 Ti (×3)", "bonds_to_the_slab_Å": {"Ti1–N(s)": [2.04], "Ti1–Ti(s)": [2.98, 3.02, 3.02, 3.19], "C2–Ti(s)": [2.3], "C6–Ti(s)": [2.29], "C20–Ti(s)": [2.28]}, "own_bonds_Å": {"Ti1–C2": 2.44, "Ti1–C6": 2.46, "Ti1–C10": 2.52, "Ti1–C12": 2.51, "C10–C12": 1.42, "Ti1–C14": 2.5, "C12–C14": 1.42, "Ti1–C16": 2.51, "C14–C16": 1.41, "Ti1–C18": 2.51, "C10–C18": 1.42, "C16–C18": 1.42, "Ti1–C20": 2.29, "C20–C21": 1.46, "C21–C23": 1.41, "C23–C25": 1.42, "C20–C27": 1.46, "C25–C27": 1.41}, "bader_charge_e": -1.03, "bader_charges_e": {"Ti1": 1.66, "C2": -0.48, "C6": -0.47, "C10": -0.24, "C12": -0.11, "C14": -0.12, "C16": -0.13, "C18": -0.11, "C20": -0.59, "C21": -0.14, "C23": -0.1, "C25": -0.1, "C27": -0.14}, "work_function_eV": {"clean": 3.18, "with_it": 3.65}, "d_band_centre_of_the_bonded_atoms_when_clean_eV": 0.79, "largest_move_of_a_slab_atom_Å": 0.19, "wavenumbers_cm-1": "68 81 85 93 117 145 148 177 186 208 221 224 231 258 269 281 314 336 341 360 366 403 431 526 545 587 589 593 606 612 621 713 713 795 805 807 816 821 823 829 840 841 895 927 985 1000 1019 1037 1038 1046 1058 1102 1105 1135 1166 1172 1245 1253 1320 1355 1359 1366 1373 1386 1398 1405 1414 1423 1438 2855 2861 2937 2945 3017 3018 3023 3084 3098 3112 3117 3131 3145 3167 3172", "poses_and_their_eV_above_it_on_the_structures_mesh": [["Ti to 1 N and 4 Ti; C to 1 Ti (×3)", 0.0], ["C to 1 Ti", 0.19], ["C to 1 Ti", 0.2], ["H to 1 Ti; C to 1 Ti", 0.23]], "structure_Å": "Ti1 0.00 0.00 2.17; C2 0.95 2.24 2.28; H3 0.52 3.22 2.00; H4 1.97 2.43 2.64; H5 0.34 1.96 3.16; C6 -1.56 -1.90 2.26; H7 -1.59 -1.21 3.13; H8 -2.63 -2.00 2.01; H9 -1.23 -2.88 2.65; C10 2.13 -1.25 2.65; H11 2.88 -1.66 1.97; C12 1.08 -1.99 3.24; H13 0.78 -2.99 2.95; C14 0.53 -1.21 4.29; H15 -0.30 -1.50 4.94; C16 1.24 0.01 4.35; H17 1.06 0.82 5.04; C18 2.23 -0.02 3.33; H19 2.96 0.75 3.12; C20 -1.97 1.18 2.27; C21 -2.15 2.62 2.46; H22 -1.35 3.35 2.52; C23 -3.50 2.92 2.75; H24 -3.88 3.91 3.00; C25 -4.23 1.71 2.74; H26 -5.28 1.59 2.99; C27 -3.32 0.67 2.45; H28 -3.59 -0.38 2.50; Ti(s) -1.76 1.06 0.01; Ti(s) 1.18 1.78 0.03; Ti(s) -1.02 -1.88 0.03; Ti(s) 1.96 -1.17 -0.06; N(s) 0.10 -0.06 0.13"}, "run_times": ["a search for a fragment's poses with the learned potential PET-MAD (148 atoms): 2,036 s on 16 vCPUs (Intel Xeon).", "relaxations with a learned potential, and not DFT (148 atoms): 40 s on one shared H100.", "rev-vdW-DF2 relaxation of a slab, 5 runs (120 to 148 atoms): 53 to 2,264 s each on 16 vCPUs (AMD EPYC, Intel Xeon).", "rev-vdW-DF2 single point on a slab, with a search for lower electronic states, 3 runs (120 to 148 atoms): 42 to 817 s each on 16 vCPUs (AMD EPYC, Intel Xeon).", "r²SCAN+rVV10 single point on a slab, with a search for lower electronic states, 2 runs (120 to 148 atoms): 355 to 413 s each on 16 vCPUs (AMD EPYC, Intel Xeon).", "optB88-vdW single point on a slab, with a search for lower electronic states, 2 runs (120 to 148 atoms): 58 to 196 s each on 16 vCPUs (AMD EPYC, Intel Xeon).", "RPBE single point on a slab, with a search for lower electronic states, 2 runs (120 to 148 atoms): 42 to 91 s each on 16 vCPUs (AMD EPYC, Intel Xeon).", "rev-vdW-DF2 force constants of an adsorbate by finite differences in the DFT code, 5 runs (148 atoms): 906 to 2,902 s each on 16 vCPUs (AMD EPYC, Intel Xeon)."]}